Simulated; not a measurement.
{"formula": "NaUO3", "space_group": "Pnma", "property": "lattice thermal conductivity", "of": {"temperature_K": 300}, "method": {"name": "the phonons' Boltzmann equation with three-phonon, four-phonon and isotope scattering but none by spins, and wave-like tunnelling between branches, on forces from r²SCAN+U", "program": "The DFT code, phono3py 4.13 and FourPhonon 1.3, with our own scripts for the force constants", "known_error": "In our test of r²SCAN near 300 K on 44 crystals that are bonded in three dimensions, it lay typically 13% above single crystals' measured values and 50% above polycrystals', and one in ten was off by a factor of 2. None of those was a metal or a magnet, or held hydrogen."}, "notes": ["The conductivity is a mean over directions, for the perfect lattice as it is at 0 K, whether or not that survives to this temperature.", "The force constants were fitted to the forces in 70 randomly displaced supercells, with Born charges found by perturbation theory with PBEsol+U, on the crystal as relaxed in that, with a U of 4 eV on uranium.", "The forces are those of the antiferromagnetic state that was calculated, at 0 K. Heat that the spins carry is left out, and so is their scattering of phonons. That scattering would lower the lattice's part, above all where the spins are disordered. In our test at 300 K, MnF₂, MnO and MnTe, and NiO and Fe₂O₃ with a U, came out at 0.7 to 1.4 times their measured conductivities, but Cr₂O₃ at 3.4 times.", "The strongest bonds set the cubic forces' share, which says little of a loosely held atom.", "The carriers' medians are weighted by the heat that each mode carries, and that of the free path needn't be the product of the other two. These medians follow whichever modes still carry the heat, so more scattering can raise them.", "Branches are counted from the lowest at each wavevector.", "The phonons' mesh has 315 wavevectors, and a listed mode's share of the heat is that of all its equivalent wavevectors together. The modes nearest Γ also stand for the longer waves that the mesh misses, so their shares, and those of the lowest frequencies, depend on the mesh.", "Tunnelling between branches is in the conductivity, and is left out of the shares of the heat and of the medians.", "An element's sites are numbered in the order in which the structure lists them.", "The heat capacity and the diffusivity too are the vibrations' alone.", "Wavevectors q are in the reciprocal axes of the conventional cell.", "The vibrations are calculated without spin–orbit coupling, which can shift them with such heavy atoms.", "The remaining notes are on the crystal's structure and ground state.", "The ground state's moments on uranium are the spins alone, without the orbital moments that spin–orbit coupling brings. The real moments on uranium, and their order, may be quite different, or they may vanish.", "In our tests on UO₂, CeO₂ and CeF₃, the gap in r²SCAN+U was about 1 to 3 eV too narrow (against the measured gaps in Chen and Kaltsoyannis, J. Phys. Chem. C 126, 11426, 2022; Lukens et al., Chemical Science, 2023; and Itoh et al., Journal of Luminescence, 2009).", "With spin–orbit coupling a gap in r²SCAN+U is usually too narrow, so it needn't be nearer the real one than the gap without.", "r²SCAN+U can choose the wrong magnetic order, or give one to a crystal that really has none."], "structure": {"cell": {"a": 5.914, "b": 8.281, "c": 5.765}, "sites": [["Na", "4c", 0.0353, 0.25, 0.4933], ["U", "4a", 0, 0, 0], ["O", "4c", 0.4641, 0.25, 0.5998], ["O", "8d", 0.1986, 0.5522, 0.6958]], "relaxed_in": "r²SCAN+U (U = 1 eV on uranium)", "starting_structure": "a measured one from the Crystallography Open Database"}, "values": {"conductivity_W_per_m_K": 3.8, "conductivity_by_axis_W_per_m_K": {"a": 3.7, "b": 3.9, "c": 3.8}, "isotopically_pure_conductivity_W_per_m_K": 3.8, "conductivity_in_100_nm_grains_W_per_m_K": 3.1, "conductivity_by_axis_within_one_100_nm_grain_W_per_m_K": {"a": 3.0, "b": 3.2, "c": 3.0}, "frequency_below_which_heat_is_carried_in_100_nm_grains_cm-1": {"50%": 70, "90%": 313}, "percent_of_heat_by_the_lowest_three_branches_in_100_nm_grains": 58, "lattice_thermal_diffusivity_mm2_per_s": 1.5, "isochoric_heat_capacity_MJ_per_m3_K": 2.5, "heat_carriers": {"median_free_path_nm": 15, "median_speed_km_per_s": 2.4, "median_lifetime_ps": 6.0, "percent_of_heat_capacity_that_carries_half_the_heat": 1.7}, "frequency_below_which_heat_is_carried_cm-1": {"50%": 60, "90%": 265}, "percent_of_heat_by_frequency_cm-1": {"0 to 50": 36, "50 to 100": 44, "100 to 150": 6, "150 to 200": 2, "200 to 250": 2, "250 to 300": 2, "300 to 350": 2, "350 to 400": 3, "over 400": 3}, "percent_of_heat_by_branch": {"1": 26, "2": 24, "3": 16, "4": 7, "5": 5, "6": 4, "7 to 60": 20}, "modes_that_carry_the_most_heat": [{"branch": 1, "at": "q = (0, 0, 1/9)", "equivalent_wavevectors": 2, "frequency_cm-1": 16, "speed_km_per_s": 2.4, "lifetime_ps": 110, "percent_of_heat": 2.6}, {"branch": 2, "at": "q = (0, 1/5, 1/9)", "equivalent_wavevectors": 4, "frequency_cm-1": 31, "speed_km_per_s": 3.1, "lifetime_ps": 26, "percent_of_heat": 2.2}, {"branch": 1, "at": "q = (0, 1/5, 0)", "equivalent_wavevectors": 2, "frequency_cm-1": 20, "speed_km_per_s": 2.5, "lifetime_ps": 62, "percent_of_heat": 2.1}, {"branch": 1, "at": "q = (1/7, 0, 1/9)", "equivalent_wavevectors": 4, "frequency_cm-1": 25, "speed_km_per_s": 2.6, "lifetime_ps": 32, "percent_of_heat": 1.9}, {"branch": 2, "at": "q = (1/7, 0, 0)", "equivalent_wavevectors": 2, "frequency_cm-1": 27, "speed_km_per_s": 3.3, "lifetime_ps": 29, "percent_of_heat": 1.8}, {"branch": 2, "at": "q = (1/7, 1/5, 1/9)", "equivalent_wavevectors": 8, "frequency_cm-1": 42, "speed_km_per_s": 3.1, "lifetime_ps": 11, "percent_of_heat": 1.8}, {"branch": 1, "at": "q = (1/7, 1/5, 0)", "equivalent_wavevectors": 4, "frequency_cm-1": 34, "speed_km_per_s": 3.0, "lifetime_ps": 21, "percent_of_heat": 1.7}, {"branch": 1, "at": "q = (1/7, 1/5, 1/9)", "equivalent_wavevectors": 8, "frequency_cm-1": 32, "speed_km_per_s": 2.4, "lifetime_ps": 17, "percent_of_heat": 1.6}], "heat_capacity_weighted_anharmonic_linewidth_percent_of_frequency": 3.7, "cubic_forces_at_classical_thermal_displacements_percent_of_harmonic": 15, "four_phonon_percent_of_heat_carrying_phonons_scattering": 11, "tunnelling_percent_of_conductivity": 14}, "ground_state": {"method": "r²SCAN+U", "program": "dft", "energy_above_hull_meV_per_atom": 0, "magnetic_order": "antiferromagnetic"}, "notes_on_the_results": {"notes": ["The conductivity would be 12% higher without four-phonon scattering, and 1% lower in the relaxation-time approximation.", "Our own correction for the longest sound waves, which phono3py's mesh samples poorly, gives 10% of the conductivity.", "The grains' walls are taken to scatter every phonon. The conductivity in grains includes 0.52 W/(m K) of tunnelling, which was calculated again with the walls' scattering added to the modes' widths. The values by axis within one grain include tunnelling.", "Tunnelling isn't calculated again for the mean values without four-phonon scattering and with one isotope of each element, but is held at 0.52 W/(m K).", "By the fitted force constants, the lowest optical mode at Γ is 61 cm⁻¹, moving the atoms mostly along a, with 77% of its kinetic energy on U and 19% on O (19% on O2); and the lowest mode of the waves that double the cell, at q = (0, 1/2, 0), is 46 cm⁻¹, moving the atoms mostly along a, with 80% of its kinetic energy on U and 16% on O (13% on O2). A mode can be low because its atoms are heavy, so these shares needn't show which atom is held most loosely.", "A separate calculation of its harmonic spectrum, by frozen waves, found no imaginary mode at its own wavevectors."]}, "run_times": {"this_property": ["Drawing of randomly displaced supercells: 2 s on 4 vCPUs (Intel Xeon).", "r²SCAN+U single point, 74 runs (spin-polarised): from 59 s (60 atoms, 4 k-points) to 8.2 min (100 atoms, 2×2×2 k-mesh) on 16 vCPUs, summing to 3.6 h.", "PBEsol+U single point, 4 runs (20 atoms, spin-polarised): from 22 s (24 k-points, light settings) to 42 s (36 k-points) on 4 vCPUs (AMD EPYC), summing to 2.0 min.", "PBEsol+U single point (20 atoms, 150 k-points, spin-polarised): 38 s on 16 vCPUs (AMD EPYC).", "PBEsol+U search for the lowest filling of the orbitals, 2 runs (20 atoms, 8 k-points, spin-polarised, light settings): 12 to 19 s each on 4 vCPUs (AMD EPYC).", "PBEsol+U relaxation (20 atoms, 36 k-points, spin-polarised, 6 steps): 63 s on 16 vCPUs (AMD EPYC).", "PBEsol+U single point with band energies, 2 runs (20 atoms, 150 k-points, spin-polarised): 50 s (bands at 14 k-points) and 76 s (bands at 96 k-points) on 16 vCPUs (Intel Xeon).", "PBEsol+U DFPT permittivity and Born charges with their ground state (20 atoms, 36 k-points, spin-polarised): 2.8 min on 16 vCPUs (AMD EPYC).", "phono3py and FourPhonon, phonon Boltzmann transport with three-phonon scattering and randomly sampled four-phonon processes, after a fit of force constants to given forces (20 atoms, 315 three-phonon q-points): 7.0 min on 16 vCPUs (AMD EPYC).", "Together these used 62 vCPU-hours."]}}